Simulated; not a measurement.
{"formula": "MgGeAs2", "space_group": "I-42d", "property": "point defect", "of": {"defect": "Cr on Mg's site"}, "method": {"name": "r²SCAN supercell at one k-point, searched from several starting structures in PBEsol, corrected for its size, and set against HSE06's band edges, with the energies of the states that are stable or nearly so from a larger supercell of 96 atoms", "program": "VASP 6.6.1, with our DFT code for the band edges and the permittivity, and pydefect 0.10.1 for the correction", "known_error": "Twenty-nine levels of Ti to Cu, nearly all in tetrahedral semiconductors, were 0.2 eV from measured ones on average, but both in gaps of over 3.5 eV were 0.8 too high; formation energies were 0.5 eV off for Schottky and Frenkel pairs, nearly all in halides, and a like calculation of neutral oxygen vacancies was 0.8 eV off; those tests had no larger supercell."}, "notes": ["Charges from +4 to −4 were calculated, in a supercell of 48 atoms whose images lie 10.9 Å apart. There, at one mean-value k-point, away from Γ, VASP relaxed 45 defect structures with PBEsol, and then, with r²SCAN, the best at each charge that the defect held. A relaxation stops, often at its first step in the second functional, once it is predicted to gain under 4 meV more in the first or 8 meV in the second, and that gain is counted. One that runs out of steps may have up to 50 meV left. The size correction (after Kumagai and Oba) uses a static permittivity of 11.9 to 12.5 by axis.", "Where Cr has a partly filled d or f shell, its levels are less sure, since r²SCAN misplaces such a shell.", "The remaining notes are on the crystal's structure and ground state.", "The gap in r²SCAN is typically 20 to 30% too narrow, by our tests."], "caution": "Some of these results are doubtful; see the notes after them.", "structure": {"cell": {"a": 5.962, "c": 11.097}, "sites": [["Mg", "4a", 0, 0, 0], ["Ge", "4b", 0, 0, 0.5], ["As", "8d", 0.2752, 0.25, 0.125]], "relaxed_in": "r²SCAN", "starting_structure": "a calculated one from the Materials Project"}, "values": {"host_band_gap_eV": 1.51, "stable_charges": [1, 0, -1], "transition_levels": [{"charges": "+1/0", "above_valence_band_eV": 0.22, "below_conduction_band_eV": 1.29}, {"charges": "0/-1", "above_valence_band_eV": 1.16, "below_conduction_band_eV": 0.35}], "formation_energy_with_fermi_level_at_valence_band_top_eV": {"+2": 0.91, "+1": 0.71, "0": 0.93, "-1": 2.09, "-2": 4.38}, "formation_energy_with_fermi_level_in_mid_gap_eV": 0.93, "growth_for_these_energies": {"favours_the_defect": "most", "chemical_potentials_from_elements_at_0_K_eV": {"Cr": -0.74, "Mg": -1.27}, "in_equilibrium_with": ["the phases into which the crystal would decompose, in its place", "solid GeAs from the Materials Project", "solid CrAs from the Materials Project"]}, "unpaired_electrons": {"+1": 3, "0": 4, "-1": 5}, "capture_of_a_carrier": {"charge_before": -1, "captures": "hole", "zero_phonon_line_eV": 1.16, "relaxation_energy_eV": 0.09, "mean_phonon_energy_meV": null, "huang_rhys_factor": null, "classical_barrier_to_nonradiative_capture_eV": null, "emission_peak_if_radiative_eV": 1.06, "emission_width_at_300_K_eV": 0.16}}, "ground_state": {"method": "r²SCAN", "program": "our DFT code", "energy_above_hull_meV_per_atom": 8, "magnetic_order": "none"}, "notes_on_the_results": {"notes": ["Aligned by the mean electrostatic potential, HSE06's valence-band top lies 0.18 eV below r²SCAN's, and its conduction-band bottom 0.11 eV above r²SCAN's, whose gap is 1.21 eV with the supercell's settings. Unless it is said below, a deep level stays put while those edges move, so its depth changes by that edge's shift.", "With r²SCAN, VASP also relaxed the states that are stable or nearly so in a larger supercell, of 96 atoms whose images lie 13.8 Å apart, and corrected them likewise. That changed their energies by +0.01 eV at +2, +0.04 eV at +1, −0.03 eV at 0 and −0.02 eV at −1. The results include those changes, while the structures, the relaxation that follows a capture and any other state's energy are the first cell's. Counting from the valence-band top, the first cell alone gave (+1/0) at 0.29 eV; (0/−1) at 1.15 eV.", "At a charge of +1, with three unpaired electrons and 85% of the atoms' spin on one Cr, it has 4 As at 2.47 to 2.52 Å, where Mg had 4 As at 2.62 Å. At a charge of 0, with four unpaired electrons and 90% of the atoms' spin on one Cr, it has 4 As at 2.52 Å, where Mg had 4 As at 2.62 Å. At a charge of −1, with five unpaired electrons and 88% of the atoms' spin on one Cr, it has 4 As at 2.53 Å, where Mg had 4 As at 2.62 Å.", "These energies put the crystal 8 meV per atom above its competing phases of other formulas, which is within the functional's error, so it is taken as level with them, which narrows the chemical potentials' range or fixes them.", "At a charge of −1 the defect can capture a hole from the valence-band top, which frees 1.16 eV. The atoms then move, by 2.2 amu^½ Å in mass-weighted distance, and give 0.09 eV to phonons, so the emission peaks at 1.06 eV. Of that relaxation, 0.03 eV is the correction for the cell's size, mostly for the ions' polarisation beyond it. The motion and its forces are only those within the cell. They relax too little within the cell for the phonons' energy to be told from noise, but by a classical estimate the band is 0.16 eV wide at half its height at 300 K. As it came, that energy is 22 meV, for a Huang–Rhys factor of 4.4, which is only for information. The two states' parabolas cross 3.0 eV up, which is the classical barrier to capture without light. Any error in HSE06's gap passes into these energies. This isn't the light of a transition within Cr's own d or f shells, which wasn't calculated. With so little relaxation the barrier can't be told from noise either. In our tests in GaN, this method's emission peaks were 0.15 to 0.9 eV too low.", "With the Fermi level at the valence-band top, the formation energy is 3.56 eV at a charge of +4, 6.83 eV at −3 and 9.47 eV at −4. By these runs those charges are never stable, and in a larger cell the defect may not keep them.", "At a charge of −2, where it isn't stable, the last carriers may be the band's own, which only so small a cell holds near the defect. Only the nearest neighbours are listed, so longer bonds may be left out."]}, "run_times": {"this_property": ["Our DFT code, r²SCAN single point (8 atoms, 75 k-points): 8 s on 4 vCPUs (AMD EPYC).", "Our DFT code, HSE06 single point with band energies (8 atoms, 75 k-points, bands at 5 k-points): 66 s on 16 vCPUs (AMD EPYC).", "Our DFT code, r²SCAN single point with band energies (8 atoms, 5×5×5 k-mesh, bands at 4 k-points): 11 s on 4 vCPUs (AMD EPYC).", "Our DFT code, r²SCAN DFPT Γ-point phonons, permittivity and Born charges with their ground state (8 atoms, 147 k-points, 8×8×8 k-mesh for the density and further k-points of its own for the field's response): 7.6 min on 4 vCPUs (Intel Xeon Platinum 8259CL).", "pydefect, finite-size charge corrections, 50 runs: 1 to 3 s each on 4 vCPUs (Intel Xeon), summing to 2.1 min.", "Its runs, timed or not, include those on the perfect crystal, and any on an element, but not those behind its hull of competing phases."]}}